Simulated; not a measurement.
{"formula": "YCuTe2", "space_group": "P3m1", "property": "point defect", "of": {"defect": "interstitial H"}, "method": {"name": "DD-RSH-CAM supercell at one k-point, with the atoms held where r²SCAN+rVV10 left them after a search in PBEsol, and corrected for its size", "program": "VASP 6.6.1, with our DFT code for the band gap and the permittivities, our DFT code for the step to the valence-band top, and pydefect 0.10.1 for the correction", "known_error": "Hydrogen's levels were 0.13 eV from measured ones on average in eight semiconductors. Any check of this hybrid's levels against measurement, here or in the notes, used r²SCAN's step from the supercell's highest filled level to the valence-band top. None was repeated with the hybrid's own step, which is used here. That step is calculated in our DFT code, and is taken to be the same in VASP."}, "notes": ["Charges from +1 to −1 were calculated, in a supercell of 48 atoms whose images lie 11.0 Å apart. There, at one mean-value k-point, away from Γ, VASP relaxed 13 defect structures with PBEsol, and then, with r²SCAN+rVV10, the best at each charge that the defect held. A relaxation stops, often at its first step in the second functional, once it is predicted to gain under 4 meV more in the first or 8 meV in the second, and that gain is counted. One that runs out of steps may have up to 50 meV left. The size correction (after Kumagai and Oba) uses a static permittivity of 13.5 to 18.2 by axis.", "Only its likeliest places were calculated, so a lower one may have been missed. Only the nearest neighbours are listed, so longer bonds may be left out.", "The remaining notes are on the crystal's structure and ground state.", "r²SCAN+rVV10 puts Cu's and Ag's filled d levels too high, so such a compound's gap is typically 0.6 to 1.1 eV too narrow, and can close.", "With spin–orbit coupling a gap in r²SCAN+rVV10 is usually too narrow, so it needn't be nearer the real one than the gap without."], "caution": "The crystal's structure or ground state is in some doubt; see the notes after the results.", "values": {"host_band_gap_eV": 1.2, "stable_charges": [1, -1], "transition_levels": [{"charges": "+1/-1", "above_valence_band_eV": 0.28, "below_conduction_band_eV": 0.92}]}, "structure": {"cell": {"a": 4.323, "c": 6.856}, "sites": [["Y", "1a", 0, 0, 0], ["Cu", "1b", "1/3", "2/3", 0.3732], ["Te", "1b", "1/3", "2/3", 0.7523], ["Te", "1c", "2/3", "1/3", 0.2771]], "relaxed_in": "r²SCAN+rVV10", "starting_structure": "a calculated one from the Open Quantum Materials Database"}, "ground_state": {"method": "r²SCAN+rVV10", "program": "our DFT code", "energy_above_hull_meV_per_atom": 29, "magnetic_order": "none"}, "notes_on_the_results": {"notes": ["VASP then ran DD-RSH-CAM on three of the defect's structures and on the perfect cell, with the atoms held. Those are the states that were stable in r²SCAN or might become so, and the hybrid hasn't tested any other charge. The valence-band top is the perfect cell's highest level, moved by DD-RSH-CAM's own step from its k-point to the true top, and the gap of 1.2 eV is DD-RSH-CAM's by our DFT code. These values leave out spin–orbit coupling, which narrows the ground state's gap by 0.23 eV. The step from the perfect cell's highest filled level to the valence-band top is 0.32 eV, by two DD-RSH-CAM runs in our DFT code on r²SCAN+rVV10's structures: the perfect supercell at its one k-point, and the crystal's own cell on a k-mesh. Having only one k-point shifts that level, usually downwards through the exact exchange, and counting the step from it cancels that error. DD-RSH-CAM's share of exact exchange falls from 100% at short range to 9% at long range, which is the inverse of the crystal's electronic permittivity, and is half way between at 0.4 Å. In our tests DD-RSH-CAM gives Cu₂O its measured gap, but makes those of CuCl, CuBr and CuI 0.5 to 0.8 eV too wide.", "As the Fermi level rises through the gap, the defect's charge goes from +1 to −1. (+1/−1) lies 0.28 eV above the valence-band top and 0.92 eV below the conduction-band bottom. It takes more than one electron at once (negative U), and there the charge 0 lies 0.25 eV higher by a hydrogen-like estimate.", "Counting from the valence-band top, the study from r²SCAN+rVV10's energies, in HSE06's gap of 1.1 eV, has (+1/−1) at 0.27 eV. That puts (+1/−1) 0.86 eV below HSE06's conduction-band bottom.", "At a charge of +1, it has 1 Te at 1.79 Å. At a charge of −1, it has 1 Cu at 1.76 Å and 3 Y at 2.30 to 2.33 Å.", "The remaining notes are on the crystal's structure and ground state.", "Another structure of this formula, one from the Materials Project in space group P2/m, lies 7 meV per atom below the crystal."]}, "run_times": {"this_property": ["Our DFT code, r²SCAN DFPT permittivity and Born charges with their ground state (4 atoms, 196 k-points, 700-point k-mesh for the density and further k-points of its own for the field's response): 65 s on 4 vCPUs (AMD EPYC).", "Our DFT code, RPA@r²SCAN dielectric matrix at one q-point with its ground state (4 atoms, 9 k-points, 996 empty bands, 150 eV screening cutoff): 17 s on 16 vCPUs (AMD EPYC).", "Our DFT code, DD-RSH-CAM single point, 2 runs (4 atoms, 196 k-points): 31 s each on 16 vCPUs (AMD EPYC).", "Our DFT code, DD-RSH-CAM's screened stand-in single point with band energies (4 atoms, 196 k-points, bands at 3 k-points): 49 s on 16 vCPUs (AMD EPYC).", "Our DFT code, r²SCAN single point, 2 runs (4 atoms): 6 s (108 k-points) and 9 s (450 k-points) on 4 vCPUs (AMD EPYC).", "Our DFT code, r²SCAN single point with band energies, 3 runs (4 atoms, 243 k-points): from 10 s (bands at 12 k-points) to 15 s (bands at 142 k-points) on 4 vCPUs (AMD EPYC), summing to 36 s.", "Our DFT code, HSE06 single point with band energies (4 atoms, 196 k-points, bands at 3 k-points): 43 s on 16 vCPUs (AMD EPYC).", "Our DFT code, HSE06 single point (4 atoms, 196 k-points): 27 s on 16 vCPUs (AMD EPYC).", "Our DFT code, r²SCAN single point with band energies (4 atoms, 240 k-points, bands at 4 k-points): 5 s on 4 vCPUs (AMD EPYC).", "Our DFT code, r²SCAN DFPT Γ-point phonons, permittivity and Born charges with their ground state (4 atoms, 196 k-points, 700-point k-mesh for the density and further k-points of its own for the field's response): 81 s on 4 vCPUs (AMD EPYC).", "pydefect, finite-size charge corrections, 15 runs: 2 s each on 4 vCPUs (Intel Xeon), summing to 30 s.", "Our DFT code, DD-RSH-CAM single point of the perfect supercell for the step to the valence-band top (48 atoms, 1 k-point): 20 s on 16 vCPUs (Intel Xeon).", "Our DFT code, DD-RSH-CAM single point with band edges for the step to the valence-band top (4 atoms, 196 k-points): 9 s on 16 vCPUs (Intel Xeon).", "Its runs, timed or not, include those on the perfect crystal, and the semilocal search for the defect's structures."]}}